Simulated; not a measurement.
{"formula": "Rb3Sn2(SO4)2Cl3", "space_group": "C2/m", "property": "band gap under pressure", "method": {"name": "r²SCAN, from cells of slightly less and more volume with the shape and atoms relaxed, at 0 K", "program": "dft", "known_error": "In our tests of r²SCAN on nine mostly stiff crystals without moments, the gap's dE/d ln V was on average 1.0 eV from the measured one and its dE/dP 7 meV per GPa, though a soft crystal's error per GPa can be many times that."}, "notes": ["The slopes leave out spin–orbit coupling, which can change them.", "The remaining notes are on the crystal's structure and ground state.", "The gap in r²SCAN is typically 20 to 30% too narrow, by our tests."], "structure": {"cell": {"a": 21.33, "b": 5.209, "c": 6.977, "beta": 95.84}, "sites": [["Rb", "2a", 0, 0, 0], ["Rb", "4i", 0.2043, 0, 0.2385], ["Sn", "4i", 0.4149, 0, 0.41], ["S", "4i", 0.1734, 0, 0.7362], ["Cl", "2c", 0, 0, 0.5], ["Cl", "4i", 0.4099, 0, 0.7692], ["O", "4i", 0.1239, 0, 0.8659], ["O", "4i", 0.2368, 0, 0.8364], ["O", "8j", 0.1668, 0.2315, 0.6049]], "relaxed_in": "r²SCAN", "starting_structure": "a calculated one from the Open Quantum Materials Database"}, "values": {"gap_slope_with_pressure_meV_per_GPa": -85.5, "gap_slope_with_log_volume_eV": 1.72, "least_direct_gap_slope_with_log_volume_eV": 1.69, "hydrostatic_bulk_modulus_GPa": 20.1}, "ground_state": {"method": "r²SCAN", "program": "dft", "energy_above_hull_meV_per_atom": 42, "band_gap_eV": 3.34, "band_gap_with_spin_orbit_eV": 3.3, "magnetic_order": "none"}, "notes_on_the_results": {"notes": ["With 2% less and more volume (steps of 0.02 in ln V), and the shape and atoms relaxed, the pressure changes by +0.42 and −0.38 GPa, which is a bulk modulus of 20.1 GPa. Each 1% of volume changes a by 0.51%, b by 0.17% and c by 0.32%, and the angles too.", "The r²SCAN gap changes by −35 meV when squeezed and by +34 meV when stretched, so dE/d ln V is 1.72 eV and dE/dP is −85.5 meV per GPa.", "The least direct gap changes by −34 meV when squeezed and by +33 meV when stretched, so its dE/d ln V is 1.69 eV and its dE/dP is −84.3 meV per GPa."]}, "run_times": {"this_property": ["r²SCAN relaxation in a fixed cell, 9 runs (18 atoms, 120 k-points): from 17 s (2 steps) to 51 s (6 steps) on 16 vCPUs (Intel Xeon), summing to 4.9 min.", "r²SCAN single point with band energies, 3 runs (18 atoms, 30 k-points): from 8 s to 25 s (both of those: bands at 35 k-points) on 16 vCPUs, summing to 47 s.", "Together these used 91 vCPU-minutes."]}}